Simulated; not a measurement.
{"formula": "PbCdO3", "space_group": "R-3", "property": "relaxed structure and formation energy", "method": {"name": "r²SCAN", "program": "dft", "known_error": "On oxides and halides in our tests, it missed measured formation enthalpies by 0.07 eV per atom and volumes by 1% on average. Its competing phases and elements may have used any of our builds. Put on one zero, their energies agreed within 0.13 meV per atom in nine of ten, but about one magnetic run in fifty ended in another state."}, "notes": ["A learned potential took the relaxation's first steps, and DFT finished it. No distortion of lower symmetry was looked for, except any that an order of spins or orbitals brings, so the crystal may be unstable against one.", "The values with spin–orbit coupling rest on a further run, with no atom moved. All the others leave it out. In our tests on four compounds of Pb, formation energies lay 0.12 eV per atom below measured enthalpies on average without the coupling, and 0.03 below with it.", "The hull is built from a list of measured and predicted phases of these elements, in the same method. Most of those were relaxed by a learned potential and then loosely by DFT, which in a few left the potential's cell as it was.", "Without spin–orbit coupling, which lowers free atoms of Tl, Pb, Bi and Po, the cohesive energy is too high.", "The formation energy is relative to fcc Pb, hcp Cd and O₂ molecules.", "The gap of an oxide of Zn, Cd, In or tetravalent Sn in r²SCAN is often half the real one."], "caution": "Some of these results are doubtful; see the notes after them.", "values": {"formation_energy_eV_per_atom": -1.124, "energy_above_hull_meV_per_atom": 0, "cohesive_energy_eV_per_atom": 3.61, "band_gap_eV": 0.29, "gap_is_direct": false, "least_direct_gap_eV": 0.31, "density_g_per_cm3": 8.72, "volume_Å3_per_atom": 14.0, "magnetic_order": "none", "formation_energy_with_spin_orbit_eV_per_atom": -1.073, "band_gap_with_spin_orbit_eV": 0.29, "least_direct_gap_with_spin_orbit_eV": 0.29, "dimensions_of_bonding": 3, "is_polar": false, "nearest_neighbours_Å": {"Pb–O": 2.15, "Cd–O": 2.24}, "neighbours": {"Pb": "6 O (3 at 2.15 and 3 at 2.25 Å) [PbO₆ octahedron, angles 80 to 103°]", "Cd": "6 O (3 at 2.24 and 3 at 2.43 Å) [CdO₆ octahedron, angles 73 to 107°]", "O": "2 Pb at 2.15 and 2.25 Å and 2 Cd at 2.24 and 2.43 Å"}, "shortest_distances_of_other_pairs_Å": {"Pb–Cd": 3.26, "Pb–Pb": 3.33, "Cd–Cd": 3.41}, "lowest_mixture_of_other_formulas": [{"formula": "PbCd2O4", "space_group": "Pbam", "share_of_atoms": 0.7, "formation_energy_eV_per_atom": -1.175, "structure_is_from": "the Materials Project"}, {"formula": "PbO2", "space_group": "P4_2/mnm", "share_of_atoms": 0.3, "formation_energy_eV_per_atom": -0.964, "structure_is_from": "the Materials Project"}], "energy_above_that_mixture_meV_per_atom": -12}, "structure": {"cell": {"a": 5.679, "c": 15.037}, "sites": [["Pb", "6c", 0, 0, 0.1474], ["Cd", "6c", 0, 0, 0.364], ["O", "18f", 0.0171, 0.3034, 0.7531]], "relaxed_in": "r²SCAN", "before_relaxation": {"source": "a calculated one from the Open Quantum Materials Database", "space_group": "R-3", "cell": {"a": 5.716, "c": 15.056}, "sites": [["Pb", "6c", 0, 0, 0.1469], ["Cd", "6c", 0, 0, 0.3646], ["O", "18f", 0.0165, 0.3027, 0.7525]]}}, "notes_on_the_results": {"notes": ["With a gap as narrow as this crystal's, r²SCAN can put the wrong valley lowest, as it does in Ge.", "Through its 6 O, Pb shares a face with 1 Cd, edges with 3 Pb, and corners with 9 Cd. Through its 6 O, Cd shares a face with 1 Pb, edges with 3 Cd, and corners with 9 Pb.", "Another structure of this formula, one from the Materials Project in space group Ibca, lies 3 meV per atom above the crystal, which counts as a tie, and its volume is about 2% larger.", "The relaxed crystal is itself among the listed phases, one built by analogy with a form of CdSnO₃.", "No moments survive from a start with parallel spins.", "The band gap is indirect, from a point near k = (0.16, −0.1, 0.45) to Γ. At their nearest, the two edges' k-points lie 0.26 Å⁻¹ apart. The least direct gap lies at Γ. Here k is in the reciprocal axes of the conventional cell.", "Spin–orbit coupling changes the gap by at most a third, and on average narrows the direct gaps by under a third of the least one, so the bands are taken not to be inverted by it."]}, "run_times": {"relaxation_and_ground_state": ["The learned potential PET-MAD, first guess at the structure, which DFT may not use (10 atoms): 8 s on 4 vCPUs (AMD EPYC).", "r²SCAN single point, 6 runs (10 atoms): from 4 s (98 k-points, light settings) to 23 s (400 k-points) on 4 vCPUs (Intel Xeon), summing to 71 s.", "r²SCAN relaxation (10 atoms, 5×5×5 k-mesh, 5 steps): 9 s on 4 vCPUs (Intel Xeon).", "r²SCAN single point with band energies (10 atoms, 196 k-points, bands at 173 k-points): 10 s on 16 vCPUs (Intel Xeon).", "r²SCAN single point with band energies, 2 runs (10 atoms, 196 k-points): 11 s (bands at 15 k-points) and 16 s (bands at 18 k-points) on 4 vCPUs (Intel Xeon).", "r²SCAN+SOC single point with band energies, 2 runs (10 atoms, 98 k-points): 7 s (bands at 10 k-points) and 7 s (with a search for the band edges over many further k-points) on 16 vCPUs (Intel Xeon).", "Together these used 14 vCPU-minutes."]}}